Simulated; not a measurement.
{"formula": "La4Sb2PSe", "space_group": "P2/m", "property": "orbital make-up of the electronic states", "method": {"name": "r²SCAN+rVV10, with Löwdin's projections of the states", "program": "our DFT code", "known_error": "In our tests on 61 crystals, our DFT code and VASP agreed within 0.05 eV on a centre and 1 point on a share nine times in ten, but another choice of orbitals often changes a share by 10 to 60% of itself, and typically moves a centre by 0.1 eV, or by 0.3 for an early metal's d and 0.7 for a metal's p."}, "notes": ["Our DFT code projects the states on free atoms' orbitals, made orthogonal by Löwdin's method, and our own script averages over energy, so counts and shares are approximate.", "A shell's centre is the mean energy of the middle 80% of its filled states, over all its element's atoms, and its marks are the means around their 10% and 90% points. Its count includes its share of the bonds, so a formally empty shell has one too.", "Energies are from the Fermi level, and states are counted down to −12 eV, or −17 for La 5d, Sb 5s, Sb 5p, P 3p and Se 4p. A shell may have gaps between its marks, so its centre is a mean and needn't be a level. Weight in a distant band can pull a mark far out, and the centre too.", "Densities of states are of both spins, and are converged to about 5%, except beside narrow peaks and in dips. Those at the Fermi level are averaged over about 0.1 eV, so beside a steep edge they take in its tail.", "The rest of the states lies in shells that aren't named, such as most elements' outer s, or in no orbital, as between the atoms. Most metals' empty p shells aren't projected on, so their neighbours' counts and shares take in part of that weight.", "The d shell of La is wide enough to take in part of the neighbours' states, so its weight in the filled states and at the Fermi level can be too high.", "The f shell of La is empty in the free atom, so its count is mixed in from other states, and its weight in the filled states and at the Fermi level depends much on the projection.", "These states are calculated without spin–orbit coupling, which would split Sb 5p and Se 4p."], "values": {"filled_shells": {"La 5d": {"electrons_per_atom": 2.0, "centre_eV": null, "lower_mark_eV": null, "upper_mark_eV": -0.9}, "La 4f": {"electrons_per_atom": 0.2, "centre_eV": -1.98, "lower_mark_eV": -4.7, "upper_mark_eV": -0.6}, "Sb 5s": {"electrons_per_atom": 1.5, "centre_eV": -8.96, "lower_mark_eV": -9.2, "upper_mark_eV": -8.6}, "Sb 5p": {"electrons_per_atom": 3.7, "centre_eV": -2.12, "lower_mark_eV": -3.1, "upper_mark_eV": -1.4}, "P 3p": {"electrons_per_atom": 3.9, "centre_eV": -2.54, "lower_mark_eV": -3.2, "upper_mark_eV": -1.7}, "Se 4p": {"electrons_per_atom": 4.5, "centre_eV": -4.15, "lower_mark_eV": -4.5, "upper_mark_eV": -3.1}}, "states_at_the_fermi_level_per_eV_per_atom": 0.29, "mean_states_per_eV_per_atom_in_ranges_from_the_fermi_level": {"−1.5 to 0 eV": 0.24, "−0.3 to 0 eV": 0.24, "0 to 0.3 eV": 0.41, "0 to 1.5 eV": 0.72}, "shares_at_the_fermi_level_percent": {"La 5d": 73, "La 4f": 11, "Sb 5p": 7, "P 3p": 3, "Se 4p": 2, "the rest": 4}, "states_at_the_fermi_level_per_eV_per_atom_of_its_element": {"La 5d": 0.42, "La 4f": 0.064, "Sb 5s": 0.001, "Sb 5p": 0.085, "P 3p": 0.062, "Se 4p": 0.04}}, "structure": {"cell": {"a": 7.71, "b": 4.449, "c": 7.71, "beta": 109.31}, "sites": [["La", "2m", 0.2383, 0, 0.7332], ["La", "2n", 0.2471, 0.5, 0.2626], ["Sb", "1a", 0, 0, 0], ["Sb", "1e", 0.5, 0.5, 0], ["P", "1f", 0, 0.5, 0.5], ["Se", "1g", 0.5, 0, 0.5]], "relaxed_in": "r²SCAN+rVV10", "starting_structure": "a calculated one from the Alexandria database"}, "ground_state": {"method": "r²SCAN+rVV10", "program": "our DFT code", "energy_above_hull_meV_per_atom": 31, "magnetic_order": "none"}, "notes_on_the_results": {"notes": ["Part of La 5d lies far down, among the s bands, which pull its lower mark down to −7.7 eV, and can pull its centre too, which comes out at −2.83 eV, so neither is given as a value.", "Within 1.5 eV of the Fermi level the density of states, per eV and atom and averaged over about 0.1 eV, is highest (1.50) at the upper end of that range. Within 1.5 eV of the Fermi level it is lowest (0.045) at −0.80 eV."]}, "run_times": {"this_property": ["Our DFT code, r²SCAN+rVV10 single point with density of states (8 atoms, 200 k-points, 1,215-point k-mesh for the density of states): 40 s on 16 vCPUs (AMD EPYC)."]}}